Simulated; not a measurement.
{"property": "core-level binding energies and their shifts (XPS)", "surface": "Si(100)-(2×1), with one H on each dimer atom", "species": "What this step leaves on the surface.", "step": "Ligand exchange on a hydrogen-ended face, on Si(100)-(2×1), with one H on each dimer atom: Zr(NMe₂)₄ binds at Si–H and loses NMe₂ as HNMe₂", "equation": "Si–H* + Zr(NMe₂)₄ → Si–Zr(NMe₂)₃* + HNMe₂", "notation": "A star marks what is bound to the surface. NMe₂ is dimethylamido.", "molecules": ["Zr(NMe₂)₄, tetrakis(dimethylamido)zirconium (TDMAZ)", "HNMe₂, dimethylamine"], "structure_from": "r²SCAN+rVV10 in our DFT code relaxed it, after a search with a learned potential. In that functional the step's energy is -0.23 eV, where a negative one is downhill. That doesn't show that the step occurs, and the product may have lower forms.", "series": ["Core levels after a step on several surfaces: Zr(NMe₂)₄ binds at X–H and loses NMe₂ as HNMe₂, changing the surface", "Core levels after a step on Si(100)-(2×1), with one H on each dimer atom: M(NMe₂)₄ binds at Si–H and loses NMe₂ as HNMe₂, changing the central atom M", "Core levels after a step on Si(100)-(2×1), with one H on each dimer atom: ZrL₄ binds at Si–H and loses L as HL, changing the ligand L", "Core levels after a step on Si(100)-(2×1), with one H on each dimer atom: a precursor of Zr binds at Si–H and loses NMe₂ as HNMe₂, changing the rest of the precursor"], "slab": "The slab was cut from the bulk crystal, with 7 atomic layers and an H-capped back. The lowest 2 layers and their H are held. Here its cell has 56 Si, 41 H, Zr, 6 C and 3 N in all, on 1.18 nm², which makes 0.85 of the added species per nm². This is the flat monohydride, whereas a wafer that was last cleaned in HF is rougher and richer in H.", "definition": "A binding energy is the energy that takes one electron out of that atom's core shell, with the other electrons relaxed and the nuclei held, as in the main line of an X-ray photoelectron spectrum (XPS). It counts from the clean face's vacuum level, with the substrate's own lines held where they are on the clean face, as spectra are aligned in practice. A measured spectrum counts from the sample's Fermi level, and so lies several eV lower, so it's the distances between the lines here, the substrate's included, that compare with one. A shift is this line less the other, so that a positive one is a higher binding energy. Its initial-state part is the change in the depth of the shell's Kohn–Sham level without a hole, and its final-state part is the rest, which is negative where the hole is better screened. Satellites, multiplets and vibrations are left out.", "method": "Plane-wave PAW DFT in VASP 6.6.1, in r²SCAN, HSE06 and PBEsol, all on that one structure, with a cutoff of 450 eV, real-space projectors, Gaussian smearing of 0.05 eV, a shifted 2×2 mesh, and the Coulomb kernel cut off across the vacuum. The PAW files are Si_GW, H, Zr_sv, C and N_GW. Each energy is the difference of two self-consistent total energies, with and without the hole (ΔSCF). The hole is spherical and has no spin, and the rest of the core is frozen. The runs have no spin. The electron leaves the slab. Our own classical correction turns the thin slab, with a hole in every cell, into a thick solid with one hole. It treats the hole as a charge in a layered dielectric (after Komsa and Pasquarello, Phys. Rev. Lett. 110, 095505, 2013), whose permittivity is the slab's own answer to a field in r²SCAN. With a hole the bands' fillings are held, with few or no empty bands, so VASP's warnings of too few bands and of their order are expected. The energy is minimised until a step gains under 3 meV, or for at most 16 steps (twice, if those still gain over 30), in PBEsol from the ground state's orbitals, and then in each other functional from the last one's. That aims at the state which grows out of the ground state, though where the hole pulls an empty level down, electrons can drift into it. HSE06 took one point of that mesh, plus r²SCAN's change from there to the whole mesh. Charges are Bader's, from critic2, and count the hole's own. They're only a rough guide to a shift, since a hole makes its atom's basin swell, and the border between two atoms of one element moves easily. So a species' gain of Bader electrons overstates what the hole draws from the slab, most of all where its atom is bonded to the surface. A bond here is a distance within about 0.4 Å of the sum of two covalent radii.", "scale": "The calculation gives only differences, so each functional is made to match one measured line of each element, which no shift depends on: Zr 3d5/2 at 178.8 eV from the Fermi level in zirconium (as given by the X-Ray Data Booklet), with HSE06 made to match r²SCAN on ZrCl4 gas instead; N 1s at 405.52 eV in NH3 gas (as given by Jana and Herbert, 2023); C 1s at 290.84 eV in CH4 gas (as given by Wang and Chong, 2025); Si 2p3/2 at 107.1 eV in SiH4 gas (our estimate from the 107.3 eV that Ozaki et al., 2016 give for Si 2p, which we take for the doublet's centre). ", "known_errors": "Our lab check was on bare and ended faces of Si, Ge, diamond and SiC, small organic molecules on Si and Ge, and bare III–V faces. r²SCAN missed 31 measured shifts between two lines of one element in one sample by 0.12 eV on average, or 25% of their mean size (HSE06 by 0.12 eV and PBEsol by 0.14 eV), and by 0.6 at most, and had the right sign in 24 of the 25 of 0.2 eV or more. It missed 6 distances between lines of unlike elements by 0.17 eV on average, or 0.06% (HSE06 by 0.16 eV and PBEsol by 0.24 eV), and by 0.3 at most. In a change of those from one species or surface to another it missed by 0.23 eV, or 25% of the changes' mean size. That met our own marks. It had no case like this one, with such a species on this sort of substrate, so these values' errors may be larger. A transition metal's own line in a compound is less sure: r²SCAN missed 6 measured shifts of Ti, Cr, Fe and Co between gases by 0.45 eV on average, or 18% (HSE06 by 0.30 eV). The scale of Zr is set in a metallic crystal, and carries over to other materials less well. On such scales r²SCAN's binding energies of gases were off from measurements by -0.1 to +0.1 eV for Sn, -1.2 to -0.3 eV for Ti, -1.1 to -0.3 eV for Cr, +0.3 to +0.4 eV for Fe and +0.2 to +0.9 eV for Co (at most 0.3%), and no other element was tested. A distance between such a line and another element's has that error too, and shifts between like compounds should be surer. On the molecules by which we chose the PAW files, r²SCAN's shifts differed on average from those of all-electron PySCF, whose whole core relaxes, by 0.05 eV for Zr (2%; 4 molecules; 0.05 eV in the final-state part alone), 0.04 eV for N (1%; 8 molecules; 0.02 eV in the final-state part alone), 0.05 eV for C (1%; 10 molecules; 0.03 eV in the final-state part alone) and 0.18 eV for Si (7%; 6 molecules; 0.11 eV in the final-state part alone). In tests on a few insulators and semiconductors, a line moved by 0.03 eV on average and 0.16 at most with the holes twice as far apart, at the same coverage (21 holes, in PBEsol); by 0.03 eV on average and 0.10 at most with a thicker slab (9 holes, in PBEsol); by 0.01 eV on average and 0.08 at most with a finer k-mesh (15 holes, in PBEsol); by 0.03 eV on average and 0.13 at most with a cutoff of 600 eV and exact projectors (9 holes, in r²SCAN). No shift of a surface species from a free molecule was checked against measurements, and such a one also has the error of the face's vacuum level. The lines are for this coverage, and include the field of the species in the other cells. In three PBEsol tests outside metals, a quarter of the coverage moved a line by 0.14 to 0.37 eV, or 14 to 27% of the species' change to the vacuum level. A line also depends on its structure: bonds 0.02 Å shorter moved one molecule's Hf 4f by 0.22 eV.", "substrate": {"about": "Its own lines are of a hole on one atom near the clean slab's middle, which is only 4 Å under its outermost atoms, moved by their initial-state shifts to the mean of that element's atoms there.", "binding_energy_eV": {"Si 2p3/2": {"r²SCAN": 103.85, "HSE06": 103.91, "PBEsol": 103.99}}, "standard_deviation_of_those_atoms'_levels_in_r²SCAN_eV": {"Si": 0.17}, "electronic_permittivity_in_the_slab's_middle_in_r²SCAN": 11.3, "change_of_the_vacuum_level_from_the_clean_face's_in_r²SCAN_eV": -0.98}, "lines": [{"line": "Zr 3d5/2", "atom": "Zr1", "which_is": "Zr in C6H18N3Zr, bonded to 3 N, and to Si of the surface", "atoms_like_it_with_itself": 1, "bond_lengths_ang": {"N": [2.02, 2.03, 2.03], "surface Si": [2.82]}, "height_over_the_clean_face's_outermost_heavy_atom_ang": 2.9, "binding_energy_eV": {"r²SCAN": 185.1, "HSE06": 185.04, "PBEsol": 184.84}, "shifts": [{"from": "free Zr(NMe2)4's Zr bonded to 4 N", "eV": {"r²SCAN": -0.11, "HSE06": -0.18, "PBEsol": -0.09}, "initial-state_part_in_r²SCAN_eV": 1.32, "final-state_part_in_r²SCAN_eV": -1.43}], "in_r²SCAN": {"bader_charge_without_and_with_the_hole_e": [2.17, 1.95], "species'_gain_of_bader_electrons_with_the_hole": 0.45, "correction_for_the_hole's_images_already_included_eV": 3.06}}, {"line": "N 1s", "atom": "N2", "which_is": "N in C6H18N3Zr, bonded to 2 C and Zr", "atoms_like_it_with_itself": 3, "bond_lengths_ang": {"C": [1.44, 1.45], "Zr": [2.03]}, "height_over_the_clean_face's_outermost_heavy_atom_ang": 3.5, "binding_energy_eV": {"r²SCAN": 402.95, "HSE06": 402.97, "PBEsol": 403.12}, "shifts": [{"from": "free Zr(NMe2)4's N bonded to 2 C and Zr", "eV": {"r²SCAN": 0.11, "HSE06": 0.09, "PBEsol": 0.11}, "initial-state_part_in_r²SCAN_eV": 1.38, "final-state_part_in_r²SCAN_eV": -1.27}], "in_r²SCAN": {"bader_charge_without_and_with_the_hole_e": [-1.3, -1.2], "species'_gain_of_bader_electrons_with_the_hole": 0.21, "correction_for_the_hole's_images_already_included_eV": 3.14}}, {"line": "C 1s", "atom": "C3", "which_is": "C in C6H18N3Zr, bonded to 3 H and N", "atoms_like_it_with_itself": 6, "bond_lengths_ang": {"H": [1.09, 1.1, 1.1], "N": [1.44]}, "height_over_the_clean_face's_outermost_heavy_atom_ang": 4.8, "binding_energy_eV": {"r²SCAN": 290.96, "HSE06": 290.97, "PBEsol": 290.93}, "shifts": [{"from": "free Zr(NMe2)4's C bonded to 3 H and N (the mean of 8 such atoms, at 290.89 eV in r²SCAN, which lie from 290.81 to 290.98)", "eV": {"r²SCAN": 0.07, "HSE06": 0.05, "PBEsol": 0.06}, "initial-state_part_in_r²SCAN_eV": 1.06, "final-state_part_in_r²SCAN_eV": -0.99}], "in_r²SCAN": {"bader_charge_without_and_with_the_hole_e": [0.4, -0.74], "species'_gain_of_bader_electrons_with_the_hole": 0.17, "range_of_the_like_atoms'_initial-state_shifts_from_this_one_eV": [-0.1, 0.13], "correction_for_the_hole's_images_already_included_eV": 3.39}}, {"line": "Si 2p3/2", "atom": "Si4", "which_is": "surface Si bonded to 3 Si, and to Zr of the species", "atoms_like_it_with_itself": 1, "bond_lengths_ang": {"Si": [2.38, 2.38, 2.43], "species Zr": [2.82]}, "height_over_the_clean_face's_outermost_heavy_atom_ang": 0.2, "binding_energy_eV": {"r²SCAN": 103.45, "HSE06": 103.55, "PBEsol": 103.65}, "shifts": [{"from": "the substrate's own line", "eV": {"r²SCAN": -0.4, "HSE06": -0.36, "PBEsol": -0.34}, "initial-state_part_in_r²SCAN_eV": -0.42, "final-state_part_in_r²SCAN_eV": 0.02}], "in_r²SCAN": {"bader_charge_without_and_with_the_hole_e": [-0.22, -1.36], "correction_for_the_hole's_images_already_included_eV": 2.63}}], "agreement_of_the_functionals": {"shifts_whose_sign_they_agree_on": 1, "shifts_whose_sign_they_disagree_on": 0, "other_shifts_within_0.1_eV_of_zero_in_one_or_more": 3, "their_mean_span": "0.04 eV, or 26% of the shifts' mean size"}, "clean_face's_top_atoms'_binding_energies_in_r²SCAN_eV": ["Si bonded to H and 3 Si, 0.0 Å deep: 104.12", "Si bonded to 4 Si, 1.2 Å deep: 103.87"], "structure": {"about": "In Å, with z along the outward normal. The atoms with lines are numbered, and the rest of the species and the slab's nearest atoms follow.", "cell_ang": [[10.872, 0.0, 0.0], [0.0, 10.872, 0.0], [0.0, 0.0, 25.0]], "atoms": ["Zr1 0.00 0.00 0.00", "N2 -1.94 -0.04 0.58", "C3 0.94 -2.50 1.86", "Si4 0.23 -0.71 -2.73", "C 1.68 2.52 1.15", "N 0.69 1.87 0.32", "C -0.06 2.79 -0.50", "H 1.20 3.22 1.85", "H 2.23 1.78 1.74", "H 2.40 3.09 0.55", "H -0.81 2.26 -1.10", "H 0.58 3.33 -1.20", "H -0.61 3.54 0.10", "C -2.48 -1.38 0.65", "C -2.89 0.96 1.01", "H -1.75 -2.12 0.28", "H -3.37 -1.49 0.02", "H -2.75 -1.66 1.68", "H -2.45 1.96 0.94", "H -3.80 0.95 0.39", "H -3.20 0.79 2.05", "C 2.53 -1.05 0.78", "N 1.13 -1.35 1.01", "H 2.65 -0.21 0.08", "H 3.05 -0.78 1.71", "H 3.06 -1.90 0.33", "H -0.13 -2.67 2.04", "H 1.36 -3.40 1.41", "H 1.42 -2.36 2.84", "H 2.66 2.31 -1.51", "H 2.36 -2.90 -1.55", "H -2.88 -3.15 -1.54", "H -0.41 -5.44 -1.50", "Si -1.49 -1.64 -4.08", "Si 1.17 1.00 -4.08", "H -3.13 -8.25 -1.50", "Si 1.93 -2.43 -2.90", "H 5.07 -0.10 -1.51", "Si -0.77 -5.13 -2.92", "Si 2.99 1.96 -2.92", "Si -3.49 -7.88 -2.91", "Si -1.68 -6.96 -4.11", "Si -2.47 -3.45 -2.94"]}, "run_times": ["the ground state of a slab in VASP, in PBEsol and then r²SCAN, with its answer to a field (107 atoms): 461 s on 16 vCPUs (AMD EPYC).", "the ground state of a slab in VASP, in PBEsol and then r²SCAN and then HSE06 (107 atoms): 830 s on 16 vCPUs (AMD EPYC).", "a core hole of a slab in VASP, in PBEsol and then r²SCAN, 4 runs (107 atoms): 235 to 426 s each on 16 vCPUs (AMD EPYC, Intel Xeon).", "a core hole of a slab in VASP, in PBEsol and then r²SCAN and then HSE06, 4 runs (107 atoms): 419 to 661 s each on 16 vCPUs (AMD EPYC, Intel Xeon)."]}